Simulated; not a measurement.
{"formula": "Co2RhS4", "space_group": "Imma", "property": "magnetic ordering temperature, exchange couplings and magnons", "method": {"name": "r²SCAN linear response, with a classical Monte Carlo", "program": "The DFT code and UppASD 6.0.2"}, "notes": ["The spins are turned slightly, with all the electrons free to relax, and the energy is mapped on E = −Σ J e·e over pairs of unit vectors, so a positive J favours parallel spins.", "The magnons are from linear spin-wave theory without anisotropy.", "The Curie–Weiss temperature is much rougher than an ordering temperature, and can have the wrong sign where couplings compete.", "A coupling's neighbours are the number of such pairs that an atom of its first site has, on average.", "With the same couplings, quantum spins S would have mean-field and Curie–Weiss temperatures (S + 1)/S times as large as these classical ones.", "An element's sites are numbered as they come in the structure.", "The remaining notes are on the crystal's structure and ground state.", "r²SCAN's large moments can open a gap in a chalcogenide or pnictide of Fe, Co or Ni that is really a metal, as FeSe is, though a real gap may also be over twice as wide.", "r²SCAN can choose the wrong magnetic order, or give one to a crystal that really has none."], "caution": "Some of these results are doubtful; see the notes after them.", "values": {"neel_temperature_K": 226, "mean_field_temperature_K": 312, "curie_weiss_temperature_K": -280, "model_keeps_the_order": true, "magnon_bandwidth_meV": 64, "fastest_magnon_speed_km_per_s": 31, "slowest_magnon_speed_km_per_s": 24, "mean_spins_with_what_they_induce_μB": {"Co2": 2.67}, "chief_couplings": [{"pair": "Co2–Co2", "distance_Å": 4.16, "neighbours": 2, "spins": "opposed", "J_meV": -19.3}, {"pair": "Co2–Co2", "distance_Å": 4.2, "neighbours": 2, "spins": "opposed", "J_meV": -14.7}, {"pair": "Co2–Co2", "distance_Å": 6.86, "neighbours": 2, "spins": "parallel", "J_meV": -0.7}, {"pair": "Co2–Co2", "distance_Å": 7.97, "neighbours": 4, "spins": "opposed", "J_meV": -1.5}, {"pair": "Co2–Co2", "distance_Å": 8.0, "neighbours": 2, "spins": "opposed", "J_meV": -1.2}, {"pair": "Co2–Co2", "distance_Å": 8.0, "neighbours": 2, "spins": "opposed", "J_meV": 0.4}, {"pair": "Co2–Co2", "distance_Å": 9.65, "neighbours": 6, "spins": "parallel", "J_meV": 1.3}]}, "structure": {"cell": {"a": 6.781, "b": 6.86, "c": 9.65}, "sites": [["Co", "4c", 0.25, 0.25, 0.25], ["Co", "4e", 0, 0.25, 0.6252], ["Rh", "4a", 0, 0, 0], ["S", "8h", 0, 0.027, 0.2439], ["S", "8i", 0.2357, 0.25, 0.0153]], "relaxed_in": "r²SCAN", "starting_structure": "a calculated one from the Materials Project"}, "ground_state": {"method": "r²SCAN", "program": "dft", "energy_above_hull_meV_per_atom": 6, "magnetic_order": "antiferromagnetic"}, "notes_on_the_results": {"notes": ["In this calculation it is an insulator, with a gap of 0.59 eV. That is judged on a k-mesh, between whose points so narrow a gap may close.", "All of one atom's couplings add up to: Co2 +80.6 meV. In such a sum each counts as positive where it favours this order. The model fades them out between 7 and 14 Å, and each sum is of the faded ones, though the chief couplings are given whole. In the model, parallel spins lie 76 meV per spin above this order, with the structure held.", "In the model this order is stable against every small turn, so no spiral, canting or other order lies lower.", "The response is on a k-mesh of 125 points, with a smearing of 0.05 eV."]}, "run_times": {"this_property": ["r²SCAN single point (14 atoms, 72 k-points, spin-polarised, light settings): 18 s on 4 vCPUs (AMD EPYC).", "r²SCAN single point with exchange couplings (14 atoms, 5×5×5 k-mesh, spin-polarised): 1.9 min on 16 vCPUs (Intel Xeon).", "UppASD, classical Heisenberg Monte Carlo temperature scan with the model's ground state and spin waves (2 spins and 98 couplings per cell, supercells of some thousands of spins): 1.7 min on 2 vCPUs (AMD EPYC).", "Together these used 35 vCPU-minutes."]}}